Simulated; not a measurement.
{"formula": "Ca3SbBO3", "space_group": "P6_3/mmc", "property": "point defect", "of": {"defect": "La on Ca's site", "site": ["Ca", "2b", 0, 0, 0.25]}, "method": {"name": "HSE06 supercell at one k-point, with the atoms held where r²SCAN left them after a search in PBEsol, and corrected for its size", "program": "VASP 6.6.1, with our DFT code for the band gap and the permittivities, and pydefect 0.10.1 for the correction"}, "notes": ["Charges from +1 to −1 were calculated, in a supercell of 64 atoms whose images lie 10.3 Å apart. There, at one mean-value k-point, away from Γ, VASP relaxed eleven defect structures with PBEsol, and then, with r²SCAN, the best at each charge that the defect held. A relaxation stops, often at its first step in the second functional, once it is predicted to gain under 4 meV more in the first or 8 meV in the second, and that gain is counted. One that runs out of steps may have up to 50 meV left. The size correction (after Kumagai and Oba) uses a static permittivity of 10.0 to 13.8 by axis. Of two sites it is on the one that is lowest at a charge of +1, by 0.16 eV in PBEsol. Its other charges were started only there, and on another site its levels may differ.", "Where La has a partly filled d or f shell, its levels are less sure, since its structures and spins come from semilocal functionals, and a hybrid too can misplace such a shell.", "Only the nearest neighbours are listed, so longer bonds may be left out.", "The remaining notes are on the crystal's structure and ground state.", "The gap in r²SCAN is typically 20 to 30% too narrow, by our tests.", "With spin–orbit coupling a gap in r²SCAN is usually too narrow, so it needn't be nearer the real one than the gap without."], "caution": "Some of these results are doubtful; see the notes after them.", "structure": {"cell": {"a": 5.132, "c": 12.781}, "sites": [["Ca", "2b", 0, 0, 0.25], ["Ca", "4f", "1/3", "2/3", 0.6135], ["Sb", "2a", 0, 0, 0], ["B", "2c", "1/3", "2/3", 0.25], ["O", "6h", 0.4879, 0.9758, 0.25]], "relaxed_in": "r²SCAN", "starting_structure": "a calculated one, made by putting other elements into a structure from the Materials Project or the Crystallography Open Database and relaxing it with the learned potential PET-OMat"}, "values": {"host_band_gap_eV": 2.89, "stable_charges": null, "transition_levels": [{"charges": "+1/0", "above_valence_band_eV": null, "below_conduction_band_eV": null}]}, "ground_state": {"method": "r²SCAN", "program": "our DFT code", "energy_above_hull_meV_per_atom": 0, "magnetic_order": "none"}, "notes_on_the_results": {"notes": ["VASP then ran HSE06 on four of the defect's structures and on the perfect cell, with the atoms held. Those are the states that were stable in r²SCAN or might become so, with any other spin that lay lowest in PBEsol but that neither of the two could hold, and the hybrid hasn't tested any other charge. The valence-band top is the perfect cell's highest level, moved by r²SCAN's step from its k-point to the true top, and the gap of 2.9 eV is HSE06's by our DFT code. These values leave out spin–orbit coupling, which narrows the ground state's gap by 0.16 eV.", "The study in r²SCAN has these doubts. At a charge of 0 the electron settles on La, whose empty 4f levels r²SCAN puts too low, so that charge's energy and levels aren't settled. The hybrid ran only on its structures, so a level beside a charge of 0 isn't settled here either.", "As the Fermi level rises through the gap, the defect's charge seems to go from +1 to 0. (+1/0) isn't settled: at a charge of 0, the study in r²SCAN, with self-interaction taken out, traps its electron, and the hybrid binds it less than that study does, and by under 0.6 eV if at all, on a structure from that study. It isn't known whether the defect can turn negative.", "Counting from the valence-band top, the study from r²SCAN's energies, in the same gap, has (+1/0) at 2.38 eV. That study's energy at a charge of 0 isn't plain r²SCAN's, whose self-interaction tends to spread a carrier. The trapped electron's energy is taken from its orbital, as calculated in the same structure without that carrier. Not all of that study's levels are settled.", "At a charge of +1, it has 6 O at 2.57 Å, 3 B at 2.98 Å and 2 Sb at 3.18 to 3.23 Å, where Ca had 6 O at 2.57 Å, 3 B at 2.96 Å and 2 Sb at 3.20 Å.", "With self-interaction taken out, the study in r²SCAN traps an electron 0.51 eV from the conduction-band bottom, at a charge of 0. Methods can differ by half an eV or more on such a carrier, even on one structure.", "These further numbers aren't settled. A state at a charge of 0 isn't counted, since a carrier is bound less than in r²SCAN with its self-interaction taken out. If it is counted, then by HSE06's own states, at +1, 0 and −1, (+1/0) lies 0.23 eV below the conduction-band bottom.", "No starting structure put a second electron into the first one's distortion, so a state with two may lie lower than any here, which would deepen its level or add one.", "HSE06 often makes so wide a gap too narrow, by a few tenths of an eV or, in the widest, by over 2 eV, so levels may lie further from one edge or both than is given, and one just inside the true gap may be missed."], "on_the_method": {"known_error": "Twenty donors' levels were 0.13 eV from measured ones on average, but the eight deeper than 0.1 eV were 0.3 off and the worst 1.2."}}, "run_times": {"this_property": ["Our DFT code, r²SCAN single point (16 atoms, 50 k-points): 10 s on 4 vCPUs (Intel Xeon).", "Our DFT code, HSE06 single point with band energies (16 atoms, 50 k-points, bands at 1 k-point): 49 s on 16 vCPUs (Intel Xeon).", "Our DFT code, r²SCAN single point with band energies (16 atoms, 108 k-points, bands at 4 k-points): 16 s on 4 vCPUs (Intel Xeon).", "Our DFT code, r²SCAN DFPT Γ-point phonons, permittivity and Born charges with their ground state (16 atoms, 81 k-points, further k-points of its own for the field's response): 46 s on 16 vCPUs (AMD EPYC).", "pydefect, finite-size charge corrections, 19 runs: 2 to 4 s each on 4 vCPUs (Intel Xeon), summing to 50 s.", "Its runs, timed or not, include those on the perfect crystal, and the semilocal search for the defect's structures."]}}